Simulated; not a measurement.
{"formula": "Y4AsS3", "space_group": "Pm-3m", "property": "orbital make-up of the electronic states", "method": {"name": "r²SCAN, with Löwdin's projections of the states", "program": "our DFT code", "known_error": "In our tests on 61 crystals, our DFT code and VASP agreed within 0.05 eV on a centre and 1 point on a share nine times in ten, but another choice of orbitals often changes a share by 10 to 60% of itself, and typically moves a centre by 0.1 eV, or by 0.3 for an early metal's d and 0.7 for a metal's p."}, "notes": ["Our DFT code projects the states on free atoms' orbitals, made orthogonal by Löwdin's method, and our own script averages over energy, so counts and shares are approximate.", "A shell's centre is the mean energy of the middle 80% of its filled states, over all its element's atoms, and its marks are the means around their 10% and 90% points. Its count includes its share of the bonds, so a formally empty shell has one too.", "Energies are from the Fermi level, and states are counted down to −17 eV. A shell may have gaps between its marks, so its centre is a mean and needn't be a level. Weight in a distant band can pull a mark far out, and the centre too.", "Densities of states are of both spins, and are converged to about 5%, except beside narrow peaks and in dips. Those at the Fermi level are averaged over about 0.1 eV, so beside a steep edge they take in its tail.", "The rest of the states lies in shells that aren't named, such as most elements' outer s, or in no orbital, as between the atoms. Most metals' empty p shells aren't projected on, so their neighbours' counts and shares take in part of that weight.", "The d shell of Y is wide enough to take in part of the neighbours' states, so its weight in the filled states and at the Fermi level can be too high."], "values": {"filled_shells": {"Y 4d": {"electrons_per_atom": 2.1, "centre_eV": null, "lower_mark_eV": null, "upper_mark_eV": -0.4}, "As 4s": {"electrons_per_atom": 1.5, "centre_eV": -11.78, "lower_mark_eV": -12.1, "upper_mark_eV": -11.1}, "As 4p": {"electrons_per_atom": 3.9, "centre_eV": -3.61, "lower_mark_eV": -4.9, "upper_mark_eV": -2.7}, "S 3p": {"electrons_per_atom": 4.7, "centre_eV": -5.46, "lower_mark_eV": -6.4, "upper_mark_eV": -4.5}}, "states_at_the_fermi_level_per_eV_per_atom": 0.39, "mean_states_per_eV_per_atom_in_ranges_from_the_fermi_level": {"−1.5 to 0 eV": 0.23, "−0.3 to 0 eV": 0.35, "0 to 0.3 eV": 0.43, "0 to 1.5 eV": 0.57}, "shares_at_the_fermi_level_percent": {"Y 4d": 83, "S 3p": 7, "As 4p": 3, "the rest": 7}, "states_at_the_fermi_level_per_eV_per_atom_of_its_element": {"Y 4d": 0.65, "As 4s": 0.004, "As 4p": 0.1, "S 3p": 0.068}}, "structure": {"cell": {"a": 5.607}, "sites": [["Y", "1a", 0, 0, 0], ["Y", "3c", 0, 0.5, 0.5], ["As", "1b", 0.5, 0.5, 0.5], ["S", "3d", 0.5, 0, 0]], "relaxed_in": "r²SCAN", "starting_structure": "a calculated one from the Alexandria database"}, "ground_state": {"method": "r²SCAN", "program": "our DFT code", "energy_above_hull_meV_per_atom": 0, "magnetic_order": "none"}, "notes_on_the_results": {"notes": ["Part of Y 4d lies far down, among the s bands, which pull its lower mark down to −11.0 eV, and can pull its centre too, which comes out at −4.08 eV, so neither is given as a value.", "Within 1.5 eV of the Fermi level the density of states, per eV and atom and averaged over about 0.1 eV, is highest (0.80) at +1.35 eV. Within 1.5 eV of the Fermi level it is lowest (0.099) at the lower end of that range."]}, "run_times": {"this_property": ["Our DFT code, r²SCAN single point with density of states (8 atoms, 7×7×7 k-mesh, 12×12×12 k-mesh for the density of states): 37 s on 4 vCPUs (Intel Xeon)."]}}